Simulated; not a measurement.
{"series": "Interstitial Cu at the dislocations of GaSb", "what_changes": "the dislocation", "about": "These values are gathered from the members' own records, and the series may have further members that aren't given here. A pair of members is compared in the methods that have both. The methods disagree on it if two put it in opposite orders, each by more than any stated margin, and it's otherwise too close to tell if one is within that margin. Signs are counted likewise. A percentage is null where the mean size is within the margin. Agreement between methods doesn't show that they're right.", "quantities": [{"quantity": "the binding energy at the best place found, with the Fermi level at mid-gap unless a note says otherwise, in eV (positive for attraction)", "methods_and_checks": ["Plane-wave PAW DFT, on periodic arrays of dislocations 1 to 4 nm apart. r²SCAN relaxed the structures, and the other methods are single points. This kind of calculation missed its small check against measurements. In Si, r²SCAN binds neutral O 44% and neutral B 90% more strongly than measured, and neutral Au 53% more weakly, though measurements average over sites. A weaker check of sites, mostly against images of nitride alloys, passed with 9 of 10: in eight cases in GaN, AlN and diamond (four from one experiment) r²SCAN puts the solute on the observed side of the core, as its size alone would, and in GaN it picks the dislocation that gathers more Al, but not the one that gathers more Mg. Binding energies in other hosts, and the charge levels, are unchecked."], "members": [{"member": "90° Shockley partial (Ga core; double period)", "note": "Its charge is +1 at the core and +1 in the perfect crystal. Its record lists doubts.", "r²SCAN": 0.74, "HSE06": 0.73, "dielectric-dependent r²SCAN hybrid": 0.74}, {"member": "90° Shockley partial (Sb core; double period)", "note": "Its charge is −3 at the core and +1 in the perfect crystal. In r²SCAN the clean cell would itself take up charge at that Fermi level, so the neutral line isn't the true reference there. Its record lists other doubts."}, {"member": "30° Shockley partial (Ga core)", "note": "Its charge is +1 at the core and +1 in the perfect crystal. Its record lists doubts.", "r²SCAN": 0.49, "HSE06": 0.46, "dielectric-dependent r²SCAN hybrid": 0.49}, {"member": "30° Shockley partial (Sb core)", "note": "Its charge is −1 at the core and +1 in the perfect crystal. Its record lists doubts.", "r²SCAN": 0.9, "HSE06": 0.84, "dielectric-dependent r²SCAN hybrid": 0.92}]}]}